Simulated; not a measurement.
{"step": "CH3CCHCCH3* → CH3CCHCCH2* + H*", "face": "NiAl(110)", "about": "Part of a network of reactions for the thermal atomic layer deposition of NiAl on itself. The slab was cut from the crystal at rev-vdW-DF2's lattice (a = 2.881 Å), and is 6.2 Å thick, with its lowest 50% of atoms held and Al and Ni outermost. In rev-vdW-DF2 it had the lowest surface energy of 8 endings of 5 low-index faces that aren't polar, each in its smallest cell, at chemical potentials midway between those of the film's equilibria with its two neighbouring solids. In rev-vdW-DF2's tests of this slab with Cl, CO and an adatom, a finer k-mesh than the energies' moved an energy of adsorption by up to 0.02 eV (1.2%), a wider cell (where the site was the same) by 0.01 eV (1.1%), and more held layers by 0.04 eV (2.9%), where the percentages are of those energies' mean size.", "method": "Plane-wave PAW DFT in our DFT code. rev-vdW-DF2 made the structures and vibrations, from starts that learned potentials proposed, and r²SCAN+rVV10, optB88-vdW and RPBE are single points on those structures. optB88-vdW is close kin to rev-vdW-DF2, so their agreement shows little, and RPBE has no dispersion, so it binds large fragments too weakly. A star marks what is adsorbed. Each fragment is alone in its cell on a clean face, where a film that grows is crowded and rough. Energies are electronic, with no zero-point energy unless they say so. The slab is Al32Ni32, with its lowest 32 atoms held, in a cell of 0.94 nm² by 22.5 Å, with a dipole correction. Its k-mesh is 2×2 shifted for structures and 3×3 for energies, which are extrapolated from a Gaussian smearing of 0.2 eV. Each energy had a search for lower electronic states. rev-vdW-DF2's also tested for a magnet, and the other methods have spin only where it found one. Wavenumbers are with the slab held still, so by the reduced mass the stretch of a bond to one of its atoms is too low, by up to about half where that atom is much the lighter. Reactants and products are each at their lowest found, and apart, from runs that aren't among those timed here. Atoms count as bonded within 1.22 times the sum of their covalent radii plus 0.1 Å, and hollows of different stacking aren't told apart.", "search": "The learned potential PET-MAD began 18 scans and 40 guesses with the bonds half made, and refined the lowest, which it also tried at 24 other places. Another learned potential climbed from 32 copies of the lowest tops. DFT tried 2 of the lowest paths, and a lower one may exist. Moves between sites and conformers are taken to be faster than the step. One calculator jumped between all these structures, which is the likely cause of any warning on its trajectory's energy.", "known_errors": ["Against 15 barriers of small molecules on Ru, Rh, Ir and NiAl, derived from measurements (three are those of functionals that match molecular beams, one of them RPBE), the mean absolute error was 0.41 eV (46% of the mean size) in rev-vdW-DF2, 0.50 (55%) in r²SCAN+rVV10, 0.35 (39%) in optB88-vdW and 0.16 (18%) in RPBE. On average rev-vdW-DF2 put the 7 from the gas 0.56 eV (77%) too low, the 5 splittings on the surface 0.29 eV (31%) too low and the 3 recombinations 0.28 eV (22%) too high. In rev-vdW-DF2, 29 differences between them of over 0.2 eV (0.87 on average) were 58% off, and 86% had the right sign. So rev-vdW-DF2 missed our pass mark (0.2 eV and 25%, with differences under 50% off and 85% right in sign). RPBE met it. Trends between faces are barely tested. No measured case had a halogen, a precursor or a large ligand, or was on Mo or a silicide.", "A random 162 steps were searched again on PET-MAD alone, about three times as hard and from another seed. In rev-vdW-DF2 its top was over 0.1 eV lower (about 14% of a typical barrier) in 24, and that much higher in 11. Only 10 of the lower ones were converged saddles that lead to the products, and those were at most 0.5 eV lower.", "As a test of the program alone, VASP made r²SCAN+rVV10 single points on the same structures for 1099 steps of smaller fragments without spin. Its barriers differed from our DFT code's by a mean 0.004 eV (0.6% of their mean size), and by at most 0.03."], "outcome": "The top is a saddle that was converged on DFT's forces, with a negative curvature along its mode. DFT relaxations from its two sides gave the structures before and after it. Those could stop at 0.05 eV/Å, so either may be a shelf and no true minimum.", "top_above_the_reactants_eV": {"rev-vdW-DF2": 0.48, "r²SCAN+rVV10": 0.45, "optB88-vdW": 0.54, "RPBE": 0.58, "range": "0.13 eV, 25% of their mean size (0.09 eV without RPBE)"}, "reaction_energy_eV": {"rev-vdW-DF2": -0.12, "r²SCAN+rVV10": -0.2, "optB88-vdW": -0.07, "RPBE": -0.01, "range": "0.19 eV, of values near zero (0.13 eV without RPBE)", "signs": "too near zero to tell"}, "rates": {"about": "By transition-state theory, at kT/h over the highest in free energy of the top and the two sides, with no tunnelling, diffusion or count of equivalent paths. Where two fragments meet, a constant is per site, and is to be multiplied by both coverages. The adsorbate's atoms vibrate harmonically on a rigid slab, with imaginary modes and those under 50 cm⁻¹ raised to that, which understates the entropy of what is loosely bound.", "°C": [200, 300, 400], "forward": {"rev-vdW-DF2_zero_point_change_to_the_top_eV": -0.13, "rev-vdW-DF2_prefactor_over_the_top_at_300_°C_per_s": "1.6e+12", "log10_rate_constant_per_s": {"rev-vdW-DF2": [8.4, 9.1, 9.6], "r²SCAN+rVV10": [8.7, 9.4, 9.8], "optB88-vdW": [7.7, 8.5, 9.1], "RPBE": [7.3, 8.2, 8.8], "range": [1.4, 1.2, 1.0], "range_without_RPBE": [1.0, 0.9, 0.7]}}, "backward": {"rev-vdW-DF2_zero_point_change_to_the_top_eV": -0.01, "rev-vdW-DF2_prefactor_over_the_top_at_300_°C_per_s": "1.1e+13", "log10_rate_constant_per_s": {"rev-vdW-DF2": [6.6, 7.8, 8.6], "r²SCAN+rVV10": [6.1, 7.4, 8.3], "optB88-vdW": [6.5, 7.7, 8.5], "RPBE": [6.8, 7.9, 8.7], "range": [0.7, 0.5, 0.4], "range_without_RPBE": [0.5, 0.4, 0.3]}}}, "in_rev-vdW-DF2": {"apart": {"CH3CCHCCH3*": "C to 1 Al and 1 Ni (×2); C to 1 Ni", "CH3CCHCCH2*": "C to 1 Ni (×2); C to 1 Al and 1 Ni (×2)", "H*": "H to 1 Al and 2 Ni"}, "along_the_path": {"before": {"eV_against_the_top_on_the_structures_mesh": -0.48, "parting_C9–H12_Å": 1.11, "bonded": "C to 1 Al and 1 Ni (×2); C to 1 Ni"}, "top": {"eV_against_the_top_on_the_structures_mesh": 0.0, "parting_C9–H12_Å": 1.63, "bonded": "C to 1 Al and 1 Ni (×2); C to 1 Ni (×2); H to 1 Ni"}, "after": {"eV_against_the_top_on_the_structures_mesh": -0.38, "parting_C9–H12_Å": 2.41, "bonded": "C to 1 Al and 1 Ni (×2); C to 1 Ni (×2); H to 1 Al and 2 Ni"}}, "at_the_top": {"bonds_to_the_slab_Å": {"C5–Al(s)": [2.03], "C5–Ni(s)": [2.15], "C6–Ni(s)": [2.08], "C8–Al(s)": [1.98], "C8–Ni(s)": [2.22], "C9–Ni(s)": [2.11], "H12–Ni(s)": [1.54]}, "own_bonds_Å": {"C1–C5": 1.52, "C5–C6": 1.41, "C6–C8": 1.44, "C8–C9": 1.44}, "bader_charge_e": -1.73, "bader_charges_e": {"C1": 0.01, "C5": -0.7, "C6": -0.11, "C8": -0.69, "C9": -0.13}, "work_function_eV": {"clean": 4.89, "with_it": 4.18}, "d_band_centre_of_the_bonded_atoms_when_clean_eV": -1.53, "largest_move_of_a_slab_atom_Å": 0.28, "wavenumbers_cm-1": "881i 119 126 157 207 236 247 305 346 371 394 474 526 556 847 890 941 971 1003 1048 1055 1157 1229 1248 1344 1386 1407 1419 1425 1701 2874 2915 2926 2951 2952 3025", "structure_Å": "C1 0.00 0.00 2.56; H2 0.63 -0.75 3.06; H3 -0.56 0.55 3.34; H4 0.67 0.74 2.09; C5 -1.01 -0.63 1.61; C6 -1.39 -1.94 1.96; H7 -0.84 -2.43 2.78; C8 -2.57 -2.63 1.48; C9 -2.92 -3.89 2.09; H10 -2.25 -4.27 2.88; H11 -3.98 -4.06 2.33; H12 -2.81 -5.28 1.24; Al(s) -1.87 0.46 0.14; Ni(s) -0.75 -2.01 -0.02; Al(s) -3.63 -1.81 0.03; Ni(s) -2.57 -4.33 0.05"}}, "run_times": ["a search for a fragment's poses with the learned potential PET-MAD (76 atoms): 503 s on 16 vCPUs (AMD EPYC).", "a search for a step's saddles with the learned potential PET-MAD (76 atoms): 786 s on 16 vCPUs (AMD EPYC).", "rev-vdW-DF2 search for a saddle and its ends in our DFT code, with the learned potential PET-MAD choosing the steps (76 atoms): 481 s on 16 vCPUs (AMD EPYC).", "rev-vdW-DF2 relaxation of a slab in our DFT code (64 atoms): 23 s on 16 vCPUs (AMD EPYC).", "rev-vdW-DF2 single point on a slab in our DFT code, with a search for lower electronic states, 3 runs (64 to 76 atoms): 11 to 225 s each on 16 vCPUs (AMD EPYC).", "r²SCAN+rVV10 single point on a slab in our DFT code, with a search for lower electronic states, 2 runs (64 to 76 atoms): 71 to 142 s each on 16 vCPUs (AMD EPYC).", "optB88-vdW single point on a slab in our DFT code, with a search for lower electronic states, 2 runs (64 to 76 atoms): 18 to 40 s each on 16 vCPUs (AMD EPYC).", "RPBE single point on a slab in our DFT code, with a search for lower electronic states, 2 runs (64 to 76 atoms): 17 to 42 s each on 16 vCPUs (AMD EPYC).", "searches for saddles and their ends with a learned potential, and not DFT (76 atoms): 17 s on one shared H100.", "rev-vdW-DF2 force constants of an adsorbate by finite differences in our DFT code, 2 runs (76 atoms): 447 to 546 s each on 16 vCPUs (AMD EPYC)."]}